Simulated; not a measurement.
{"formula": "C10H8N4O14SYb2", "space_group": "C2/c", "property": "refractive index and optical absorption", "method": {"name": "r²SCAN+rVV10 by independent particles, moved to HSE06's gap, without excitons, local fields, phonons or spin–orbit coupling", "program": "dft", "known_error": "We have no test on compounds of ytterbium, and in our tests on 54 other crystals with direct gaps over 1.2 eV, it missed the refractive index measured below the gap by 3% on average."}, "notes": ["Spin–orbit coupling, which is left out, splits a partly filled f shell, and may change the gap and this spectrum markedly.", "The onsets share the error of HSE06's gap. We have no test on such magnets, and in our tests on 44 magnetic insulators of 3d metals HSE06 missed the measured gap by 0.7 eV on average.", "Coordinates of k are in the reciprocal axes of the conventional cell.", "The remaining notes are on the crystal's structure and ground state.", "r²SCAN binds trivalent Yb too weakly, by about 0.6 eV for each Yb atom beyond its usual error, and divalent YbCl₂ by 0.4, in our tests against measurement. It also puts Yb's filled 4f levels too high, which narrows the gap of a compound of divalent Yb or closes it.", "Beside the open 4f shell of trivalent Ce, Eu or Yb, the gap in r²SCAN+rVV10 usually opens at the 4f levels, and was 4 to 8 times too narrow in our tests on five oxides.", "r²SCAN+rVV10 can choose the wrong magnetic order, or give one to a crystal that really has none."], "caution": "Some of these results are doubtful; see the notes after them.", "values": {"refractive_index_at_long_wavelengths": 1.65, "electronic_permittivity": 2.71, "refractive_index_at_589_nm": 1.66, "refractive_index_at_589_nm_by_polarisation": {"at 31° from a": 1.52, "along b": 1.72, "at 14° from c": 1.75}, "birefringence_at_long_wavelengths": 0.212, "birefringence_at_589_nm": 0.224, "abbe_number": 46, "onset_of_direct_absorption_at_1_per_μm_eV": 3.97, "onset_above_band_gap_eV": 0.07, "onset_of_direct_absorption_at_10_per_μm_eV": 6.92, "direct_absorption_at_589_nm_per_μm": 0, "efficiency_of_an_ideal_solar_cell_0.5_μm_thick_by_direct_absorption_percent": 0.0}, "structure": {"cell": {"a": 20.69, "b": 6.544, "c": 12.846, "beta": 107.26}, "sites": [["Yb", "8f", 0.1475, 0.0786, 0.2892], ["C", "8f", 0.0834, 0.4811, 0.0926], ["C", "8f", 0.1254, 0.3865, 0.9611], ["C", "8f", 0.1316, 0.2306, 0.0364], ["C", "8f", 0.1541, 0.4118, 0.8694], ["C", "8f", 0.1629, 0.027, 0.0469], ["O", "8f", 0.0428, 0.0923, 0.7006], ["O", "8f", 0.0484, 0.162, 0.3322], ["O", "8f", 0.1637, 0.4104, 0.3398], ["O", "8f", 0.17, 0.2552, 0.8262], ["O", "8f", 0.1711, 0.0587, 0.6389], ["O", "8f", 0.1795, 0.0574, 0.4717], ["O", "8f", 0.2383, 0.404, 0.6776], ["N", "8f", 0.0944, 0.458, 0.4992], ["N", "8f", 0.1062, 0.2932, 0.1184], ["H", "8f", 0.0598, 0.4218, 0.6388], ["H", "8f", 0.08, 0.3236, 0.459], ["H", "8f", 0.2204, 0.4492, 0.7355], ["H", "8f", 0.2134, 0.275, 0.6522], ["S", "4e", 0, 0.0315, 0.25]], "relaxed_in": "r²SCAN+rVV10", "starting_structure": "a measured one from the Crystallography Open Database"}, "ground_state": {"method": "r²SCAN+rVV10", "program": "dft", "energy_above_hull_meV_per_atom": 93, "magnetic_order": "ferromagnetic", "kind_of_order_is_decided_in_this_method": false}, "notes_on_the_results": {"notes": ["The shift to HSE06's gap, of 3.12 eV, is probably set by d or f levels. It would then be false for the other transitions, and this spectrum far from the real one.", "Every transition is moved up by 3.12 eV, which makes the least direct gap 3.96 eV, as in HSE06. The band gap in HSE06 is 3.91 eV, and without phonons nothing is absorbed between the two.", "The transition across r²SCAN+rVV10's least direct gap, at the zone-boundary point k = (1, 0, 0), is forbidden or nearly so: its Kane energy 2|p|²/m is under 0.01 eV. The first transition at that point whose mean Kane energy is 1 eV or more lies 3.00 eV higher.", "The polarisations' onsets lie close together: their spread, from where one reaches 1 per μm to where all do, is 0.07 eV.", "Up to 11 eV, the mean ε₂, smoothed by 0.1 eV, has 5 peaks, of which the lowest in energy and the most prominent are 0.36 at 4.2 eV, 0.36 at 5.1 eV, 3.0 at 7.2 eV and 3.4 at 8.5 eV.", "The shift exceeds the gap that it corrects, so the strength of the absorption near the edge is uncertain. Where that absorption is strong, the index is uncertain too, even at long wavelengths. In a magnet one shift for all transitions is crude, and those within an ion's own shell, which colour many such crystals, are missing. Local fields would lower the index and the absorption most for light polarised perpendicular to its layers. In our tests on four layered semiconductors, that index less the one within the layers was 0.2 to 0.6 too high, so a large birefringence may be half the real one, and a small one many times too small or of the wrong sign. r²SCAN+rVV10 misplaces the f levels of Yb, so the transitions from or to them are unreliable.", "The remaining notes are on the crystal's structure and ground state.", "The magnetic order is undecided, since the lowest states are too close to rank with confidence."]}, "run_times": {"this_property": ["HSE06 single point with band energies (78 atoms, 12 k-points, bands at 3 k-points, spin-polarised): 69 min on 32 vCPUs (AMD EPYC).", "r²SCAN+rVV10 single point with independent-particle optics, 2 runs (78 atoms, 60 k-points, spin-polarised): 8.8 min (1 k-point for the optics, 114 empty bands) and 42 min (215 empty bands, k·p interpolation between the k-points) on 16 vCPUs (AMD EPYC).", "Together these used 51 vCPU-hours."]}}